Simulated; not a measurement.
{"formula": "Ca3Zn3Te2O12", "space_group": "Ia-3d", "property": "Bader charges", "method": {"name": "r²SCAN, with Bader's analysis of the density", "program": "our DFT code", "known_error": "In our tests on over 100 crystals, our DFT code's and VASP's mean charges of an element differed by 0.01 e in the median, and by about 0.3 e at most, in perchlorates, where our DFT code's match a calculation with all the electrons."}, "notes": ["A Bader charge is not an oxidation state: in a salt it's usually smaller, and in an alloy it also counts how the atoms share the space.", "Our own script averages the atoms' charges, and gives any maximum of the density on a bond between two like atoms of a non-metal or metalloid to those atoms.", "The values leave out spin–orbit coupling.", "The remaining notes are on the crystal's structure and ground state.", "The gap in r²SCAN is typically 20 to 30% too narrow, by our tests."], "structure": {"cell": {"a": 12.575}, "sites": [["Ca", "24c", 0.125, 0, 0.25], ["Zn", "24d", 0.375, 0, 0.25], ["Te", "16a", 0, 0, 0], ["O", "96h", 0.0268, 0.0499, 0.6429]], "relaxed_in": "r²SCAN", "starting_structure": "a measured one from the Crystallography Open Database"}, "values": {"mean_charges_e": {"Ca": 1.63, "Zn": 1.33, "Te": 3.44, "O": -1.31}, "mean_basin_volumes_Å3": {"Ca": 11.6, "Zn": 10.7, "Te": 8.5, "O": 13.7}}, "ground_state": {"method": "r²SCAN", "program": "our DFT code", "energy_above_hull_meV_per_atom": 0, "magnetic_order": "none"}, "run_times": {"this_property": ["Our DFT code, r²SCAN single point with Bader charges (80 atoms, 4×4×4 k-mesh): 48 s on 16 vCPUs (AMD EPYC)."]}}